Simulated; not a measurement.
{"formula": "Mg3ZnGa3Ge2", "space_group": "P-62m", "property": "electric field gradients and quadrupole couplings", "method": {"name": "r²SCAN", "program": "dft", "known_error": "In our tests on 74 crystals, 83 quadrupole couplings of various elements lay typically 10% from the measured ones, and within 25% four times in five, though small ones can be far off."}, "notes": ["The gradients are for atoms at rest. Vzz is the tensor's principal value of largest size. A coupling is the size of eQVzz/h, for the isotope's tabulated quadrupole moment Q (Stone, IAEA, INDC(NDS)-0833, 2021)."], "caution": "Some of these results are doubtful; see the notes after them.", "values": {"sites": {"Mg": {"Vzz_1e21_V_per_m2": 0.16, "asymmetry": 0.56, "isotope": "25Mg", "quadrupole_coupling_size_MHz": 0.763, "highest_NQR_line_MHz": 0.217}, "Zn": {"Vzz_1e21_V_per_m2": -0.64, "asymmetry": 0.0, "isotope": "67Zn", "quadrupole_coupling_size_MHz": 1.88, "highest_NQR_line_MHz": 0.565}, "Ga": {"Vzz_1e21_V_per_m2": -2.04, "asymmetry": 0.34, "Vzz_axis": "along c", "isotope": "69Ga", "quadrupole_coupling_size_MHz": 8.43, "highest_NQR_line_MHz": 4.3}, "Ge": {"Vzz_1e21_V_per_m2": -6.73, "asymmetry": 0.0, "isotope": "73Ge", "quadrupole_coupling_size_MHz": 31.9, "highest_NQR_line_MHz": 5.32}}}, "structure": {"cell": {"a": 6.813, "c": 4.054}, "sites": [["Mg", "3f", 0.4097, 0, 0], ["Zn", "1a", 0, 0, 0], ["Ga", "3g", 0.7519, 0, 0.5], ["Ge", "2d", "1/3", "2/3", 0.5]], "relaxed_in": "r²SCAN", "starting_structure": "a calculated one from the Alexandria database"}, "ground_state": {"method": "r²SCAN", "program": "dft", "energy_above_hull_meV_per_atom": 80, "magnetic_order": "none"}, "notes_on_the_results": {"notes": ["By Löwdin's projections, Ga's p orbital along the axis of Vzz holds 1.07 electrons, and the two across it 0.78 each on average. These counts move charge from anions to cations, so they compare only between sites with like neighbours, and to about 0.03 electron. In our tests such counts followed large changes of a gradient, but not always those of about 10%.", "At Mg, Zn and Ge, a coarser mesh of k-points may change the gradient by up to a quarter, or by 0.04 × 10²¹ V/m² where it is small."]}, "run_times": {"this_property": ["r²SCAN single point with electric field gradients (9 atoms, 2,880 k-points): 16 s on 16 vCPUs (AMD EPYC).", "r²SCAN single point with electric field gradients (9 atoms, 1,600 k-points): 34 s on 4 vCPUs (AMD EPYC).", "r²SCAN single point (9 atoms, 768 k-points): 34 s on 4 vCPUs (AMD EPYC).", "Together these used 8.8 vCPU-minutes."]}}